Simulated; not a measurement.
{"formula": "NaSrAmWO6", "space_group": "Cm", "property": "electric field gradients and quadrupole couplings", "method": {"name": "r²SCAN", "program": "dft", "known_error": "In our tests on 74 crystals, none a known magnet or with a U, 83 quadrupole couplings lay typically 10% from the measured ones, but small ones can be far off, and in four salts with nearly degenerate d orbitals Fe's Mössbauer splittings were mostly 1.6 to 3 times too large."}, "notes": ["The gradients are for atoms at rest. Vzz is the tensor's principal value of largest size. A coupling is the size of eQVzz/h, for the isotope's tabulated quadrupole moment Q (Stone, IAEA, INDC(NDS)-0833, 2021). A site's number counts its element's sites in the structure's order.", "Spin–orbit coupling is left out, which can move the gradients at and beside Am and W. In our tests it moved some heavy elements' by next to nothing, and Bi's in Bi₂Se₃ by over half.", "We haven't compared a gradient at W with measurement, so the known error doesn't cover it.", "The gradients are those of the magnetic state, whose order, uneven filling of the orbitals or slight distortion can give a site a gradient or an asymmetry that the structure's symmetry forbids. Where it makes a site's atoms differ, the largest is given. An NQR line leaves out the hyperfine field of that order, which would split it.", "The remaining notes are on the crystal's structure and ground state.", "Nearly all the compounds of Am from which the hull is built are copies of like elements' compounds, so a missing competing phase is likelier than usual.", "A partly filled 5f shell has several states in r²SCAN, and a calculation can end in one that is up to 0.1 eV per atom above the lowest, with another gap and another ranking of the magnetic orders. An order of the 5f electrons can distort a crystal far more here than it really does: in our tests it strained a cubic one by 3.5%. In our tests against measurement, r²SCAN bound trivalent americium too weakly, by about 0.8 eV for each Am atom, and tetravalent by 0.4. So it can make americium divalent where it really isn't.", "The ground state's moments on americium are the spins alone, without the orbital moments that spin–orbit coupling brings. In trivalent americium, the usual kind, the orbital moment cancels the spin, so americium may really have no moment.", "r²SCAN puts the filled 5f levels of americium too high and the empty ones too low, so the real gap may be much wider than r²SCAN's, as it was by 1.5 to 2 eV in our tests of three dioxides.", "The ground state's two gaps alone don't show whether spin–orbit coupling has inverted the bands.", "With spin–orbit coupling a gap in r²SCAN is usually too narrow, unless the bands are inverted, so it needn't be nearer the real one than the gap without.", "r²SCAN can choose the wrong magnetic order, or give one to a crystal that really has none."], "caution": "Some of these results are doubtful; see the notes after them.", "values": {"sites": {"Na": {"Vzz_1e21_V_per_m2": -0.8, "asymmetry": 0.54, "Vzz_axis": "at 44° to its shortest bond (to O)", "isotope": "23Na", "quadrupole_coupling_size_MHz": 2.0, "highest_NQR_line_MHz": 1.05}, "Sr": {"Vzz_1e21_V_per_m2": -7.58, "asymmetry": 0.72, "isotope": "87Sr", "quadrupole_coupling_size_MHz": 55.9, "highest_NQR_line_MHz": 8.92}, "Am": {"Vzz_1e21_V_per_m2": null}, "W": {"Vzz_1e21_V_per_m2": -8.12, "asymmetry": 0.14}, "O1": {"Vzz_1e21_V_per_m2": 2.32, "asymmetry": 0.52, "isotope": "17O", "quadrupole_coupling_size_MHz": 1.44, "highest_NQR_line_MHz": 0.411}, "O2": {"Vzz_1e21_V_per_m2": -0.49, "asymmetry": 0.15, "isotope": "17O", "quadrupole_coupling_size_MHz": 0.302, "highest_NQR_line_MHz": 0.09}, "O3": {"Vzz_1e21_V_per_m2": -1.01, "asymmetry": 0.91, "isotope": "17O", "quadrupole_coupling_size_MHz": 0.625, "highest_NQR_line_MHz": 0.168}, "O4": {"Vzz_1e21_V_per_m2": -2.55, "asymmetry": 0.69, "isotope": "17O", "quadrupole_coupling_size_MHz": 1.58, "highest_NQR_line_MHz": 0.44}}}, "structure": {"cell": {"a": 9.812, "b": 5.686, "c": 5.777, "beta": 123.88}, "sites": [["Na", "2a", 0, 0, 0], ["Sr", "2a", 0.2467, 0, 0.7337], ["Am", "2a", 0.7516, 0, 0.2777], ["W", "2a", 0.5009, 0, 0.4983], ["O", "2a", 0.2825, 0, 0.1852], ["O", "2a", 0.7185, 0, 0.8416], ["O", "4b", 0.0712, 0.2751, 0.332], ["O", "4b", 0.4419, 0.2488, 0.6496]], "relaxed_in": "r²SCAN", "starting_structure": "a guess, made by putting other elements into another crystal's structure, with its cell estimated from like compounds, by learned potentials and a fit to DFT's volumes"}, "ground_state": {"method": "r²SCAN", "program": "dft", "energy_above_hull_meV_per_atom": 53, "magnetic_order": "ferromagnetic"}, "notes_on_the_results": {"notes": ["In 10²¹ V/m², Vzz comes out as −30.0 (asymmetry 0.53) at Am. That isn't given as a value, since the f shell may be partly filled, and this calculation can't be relied on for which of its orbitals are filled.", "Where the asymmetry is near 1, Vzz's sign and axis say little.", "The remaining notes are on the crystal's structure and ground state.", "The crystal's relaxation began in space group F-43m with 10 atoms in the primitive cell, and didn't keep that symmetry."]}, "run_times": {"this_property": ["r²SCAN single point with electric field gradients (10 atoms, 8×8×8 k-mesh, spin-polarised): 37 s on 16 vCPUs (AMD EPYC)."]}}